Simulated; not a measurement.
{"formula": "C10H16N10OS2", "space_group": "P-1", "property": "refractive index and optical absorption", "method": {"name": "r²SCAN+rVV10 by independent particles, moved to HSE06's gap, without excitons, local fields, phonons or spin–orbit coupling", "program": "dft", "known_error": "In our tests on three crystals of molecules or rare-gas atoms the refractive index was 6 to 9% too high, partly because their relaxed cells are denser than the measured ones."}, "notes": ["Local fields, which are strong in a molecule or a molecular ion, would lower the index most along its bonds, and can halve the birefringence, though they hardly changed a carbonate's.", "The onsets rest on HSE06's gap, which is too narrow in such crystals, and leave out excitons, which lower a real edge and so take back much of that error, or reverse it. In our two tests, that gap lay 0.3 and 0.4 eV above the measured edge of absorption.", "Coordinates of k are in the reciprocal axes of the conventional cell.", "The remaining notes are on the crystal's structure and ground state.", "In a crystal of molecules, the gap in r²SCAN+rVV10 was typically 35 to 45% narrower than by G₀W₀ in our tests."], "values": {"refractive_index_at_long_wavelengths": 1.9, "electronic_permittivity": 3.63, "refractive_index_at_589_nm": 2.03, "refractive_index_at_589_nm_by_polarisation": {"at 38° from b": 1.83, "at 9° from a": 1.89, "perpendicular to the ab plane": 2.34}, "birefringence_at_long_wavelengths": 0.35, "birefringence_at_589_nm": 0.508, "abbe_number": 7.4, "onset_of_direct_absorption_at_1_per_μm_eV": 3.21, "onset_above_band_gap_eV": 0.06, "onset_of_direct_absorption_at_10_per_μm_eV": 3.28, "direct_absorption_at_589_nm_per_μm": 0, "efficiency_of_an_ideal_solar_cell_0.5_μm_thick_by_direct_absorption_percent": 2.7}, "structure": {"cell": {"a": 7.68, "b": 7.804, "c": 15.086, "alpha": 82.31, "beta": 90.31, "gamma": 60.96}, "sites": [["C", "2i", 0.0304, 0.2338, 0.0044], ["C", "2i", 0.08, 0.3868, 0.3373], ["C", "2i", 0.1082, 0.7136, 0.9277], ["C", "2i", 0.1774, 0.243, 0.8846], ["C", "2i", 0.1364, 0.2078, 0.3906], ["C", "2i", 0.1791, 0.9225, 0.7209], ["C", "2i", 0.2172, 0.3919, 0.4605], ["C", "2i", 0.295, 0.0581, 0.9341], ["C", "2i", 0.2963, 0.4503, 0.5296], ["C", "2i", 0.4588, 0.7438, 0.2553], ["H", "2i", 0.0068, 0.7824, 0.3334], ["H", "2i", 0.0101, 0.4359, 0.2698], ["H", "2i", 0.0657, 0.8674, 0.232], ["H", "2i", 0.123, 0.0808, 0.3799], ["H", "2i", 0.2031, 0.3011, 0.8201], ["H", "2i", 0.2408, 0.5668, 0.9398], ["H", "2i", 0.2471, 0.9392, 0.0613], ["H", "2i", 0.1927, 0.4132, 0.1128], ["H", "2i", 0.273, 0.1079, 0.5247], ["H", "2i", 0.2721, 0.6018, 0.5198], ["H", "2i", 0.3332, 0.6515, 0.8031], ["H", "2i", 0.3603, 0.3327, 0.1882], ["H", "2i", 0.4327, 0.9315, 0.9217], ["H", "2i", 0.3643, 0.0333, 0.1971], ["H", "2i", 0.4329, 0.5255, 0.6614], ["H", "2i", 0.4855, 0.9603, 0.3039], ["O", "2i", 0.3128, 0.2892, 0.141], ["N", "2i", 0.0197, 0.1003, 0.7149], ["N", "2i", -0.0138, 0.6489, 0.0716], ["N", "2i", 0.0702, 0.8404, 0.8563], ["N", "2i", 0.1287, 0.5013, 0.3814], ["N", "2i", 0.1993, 0.0553, 0.0094], ["N", "2i", 0.2046, 0.7875, 0.7935], ["N", "2i", 0.2235, 0.2133, 0.4683], ["N", "2i", 0.3878, 0.3234, 0.6008], ["N", "2i", 0.4525, 0.3837, 0.6673], ["N", "2i", 0.4338, 0.9247, 0.251], ["S", "2i", 0.3511, 0.8512, 0.6432], ["S", "2i", 0.3875, 0.6621, 0.1706]], "relaxed_in": "r²SCAN+rVV10", "starting_structure": "a measured one from the Crystallography Open Database"}, "ground_state": {"method": "r²SCAN+rVV10", "program": "dft", "energy_above_hull_meV_per_atom": 176, "magnetic_order": "none"}, "notes_on_the_results": {"notes": ["Every transition is moved up by 0.75 eV, which makes the least direct gap 3.21 eV, as in HSE06. The band gap in HSE06 is 3.15 eV, and without phonons nothing is absorbed between the two.", "The transition across r²SCAN+rVV10's least direct gap, at a point near k = (0, 0.33, 0.17), is weak: its Kane energy 2|p|²/m is 0.11 eV, as a mean over polarisations. The first transition at that point whose mean Kane energy is 1 eV or more lies 0.11 eV higher. But absorption is strong just above that gap, so the transition across the least direct gap doesn't describe the edge.", "Some polarisation reaches 1 per μm at 3.21 eV, and at 3.81 eV all of them do, a spread of 0.60 eV. The first polarisation lies at 28° from c and the last nearly perpendicular to the ac plane, 86° apart.", "Up to 10 eV, the mean ε₂, smoothed by 0.1 eV, has peaks of 7.6 at 3.7 eV, 1.4 at 5.3 eV, 2.4 at 6.2 eV and 2.6 at 9.3 eV.", "Sunlight (AM1.5G) offers 1.2 mA/cm² above the band gap of 3.15 eV, of which a film 500 nm thick on a mirror, with no reflection at its front, absorbs 1.0 by direct transitions. With only the radiative loss of a perfect absorber with that gap, a film's efficiency would be 2.7%.", "The remaining notes are on the crystal's structure and ground state.", "Its volume ends 7% smaller than in the measured structure from which it began. The calculation leaves out thermal and zero-point expansion."]}, "run_times": {"this_property": ["HSE06 single point with band energies (78 atoms, 12 k-points, bands at 7 k-points): 70 s on 32 vCPUs (Intel Xeon).", "r²SCAN+rVV10 single point with independent-particle optics (78 atoms, 24 k-points, 12-point k-mesh for the optics, 313 bands, k·p interpolation between the k-points): 80 s on 16 vCPUs (Intel Xeon).", "r²SCAN+rVV10 single point with independent-particle optics (78 atoms, 24 k-points, 1 k-point for the optics, 101 empty bands): 54 s on 16 vCPUs (Intel Xeon).", "Together these used 73 vCPU-minutes."]}}